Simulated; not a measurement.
{"formula": "Zr3GeP", "space_group": "Cmcm", "property": "Bader charges", "method": {"name": "r²SCAN, with Bader's analysis of the density", "program": "our DFT code", "known_error": "In our tests on over 100 crystals, our DFT code's and VASP's mean charges of an element differed by 0.01 e in the median, and by about 0.3 e at most, in perchlorates, where our DFT code's match a calculation with all the electrons."}, "notes": ["Sites are numbered by element in the order of the structure's list, and are given only where an element's atoms differ by 0.05 e or more.", "A Bader charge is not an oxidation state: in a salt it's usually smaller, and in an alloy it also counts how the atoms share the space.", "Our own script averages the atoms' charges, and gives any maximum of the density on a bond between two like atoms of a non-metal or metalloid to those atoms.", "Electrons between the atoms, as in an electride, count as an atom's unless the density has a maximum there."], "structure": {"cell": {"a": 3.736, "b": 11.469, "c": 9.379}, "sites": [["Zr", "4c", 0, 0.07, 0.25], ["Zr", "8f", 0, 0.3574, 0.0645], ["Ge", "4c", 0, 0.7452, 0.25], ["P", "4a", 0, 0, 0]], "relaxed_in": "r²SCAN", "starting_structure": "a calculated one from the Open Quantum Materials Database"}, "values": {"mean_charges_e": {"Zr": 1.29, "Ge": -1.83, "P": -2.05}, "charges_of_unlike_sites_e": {"Zr1": 1.38, "Zr2": 1.25}, "mean_basin_volumes_Å3": {"Zr": 16.9, "Ge": 26.8, "P": 23.0}}, "ground_state": {"method": "r²SCAN", "program": "our DFT code", "energy_above_hull_meV_per_atom": 78, "magnetic_order": "none"}, "run_times": {"this_property": ["Our DFT code, r²SCAN single point with Bader charges (10 atoms, 432 k-points): 47 s on 4 vCPUs (Intel Xeon)."]}}